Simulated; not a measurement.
{"formula": "Sr2VN3", "space_group": "C2/c", "property": "doping limits", "method": {"name": "r²SCAN supercells of the charged native defects, at one k-point, corrected for their size, and set against HSE06's band edges", "program": "VASP 6.6.1, with our DFT code for the band edges and the permittivity, and pydefect 0.10.1 for the correction", "known_error": "Where two crystals' limits differed by 0.75 eV or more, the one with the lower value had reached the higher measured carrier density in 26 of 26 p-type pairs, mostly against three oxides, and 36 of 47 n-type ones, and in wide gaps the limits can be too hopeful by 0.7 eV or more."}, "notes": ["The limits are from vacancies of Sr, V and N; interstitial Sr, V and N; the antisites N on Sr, N on V, Sr on N, V on N and V on Sr. Of the sites of N, only three were calculated. Net charges are in brackets, with any spin. With its electrons paired, each is taken at its usual charges, or, if it has none, at growing charges of both signs, up to one that is too great for it, and beyond 4 only as far as its ions' full charges lead. Unpaired electrons are tried where one of those states has a level for them. A listed state needn't be the defect's stable one anywhere in the gap, and at a high charge may include carriers that the host traps beside it. The supercell has 72 atoms, and its images lie 10.2 Å apart. There, at one mean-value k-point, away from Γ, VASP relaxed 155 defect structures with PBEsol, and then, with r²SCAN, each defect's best at each charge that it held. A relaxation stops, often at its first step in the second functional, once it is predicted to gain under 4 meV more in the first or 8 meV in the second, and that gain is counted. One that runs out of steps may have up to 50 meV left. The size correction (after Kumagai and Oba) uses a static permittivity of 15 to 25 by axis.", "A limit is the Fermi level at which the first of these native defects costs nothing, and says nothing of whether a dopant dissolves or is shallow.", "Aligned by the mean electrostatic potential, HSE06's valence-band top lies 0.40 eV below r²SCAN's, and its conduction-band bottom 0.28 eV above r²SCAN's, whose gap is 1.85 eV with the supercell's settings. HSE06 can make a gap this wide too narrow, and both limits too hopeful. In our tests the limits were up to 0.7 eV too hopeful in main-group oxides and nitrides, and the gaps fell shortest in salts, while those of titanates and a tantalate were about right. The chemical potentials are bounded by the crystal's competing phases, calculated in our DFT code with r²SCAN at 0 K, and by N₂ at 1000 K and 1 bar, with free energies from CODATA and the NIST-JANAF tables. Any lower form of its own formula is ignored.", "The remaining notes are on the crystal's structure and ground state.", "The gap in r²SCAN is typically 20 to 30% too narrow, by our tests."], "structure": {"cell": {"a": 5.703, "b": 10.987, "c": 12.296, "beta": 90.75}, "sites": [["Sr", "8f", 0.2456, 0.1109, 0.4228], ["Sr", "8f", 0.2464, 0.1973, 0.8539], ["V", "8f", 0.2449, 0.4978, 0.3359], ["N", "4e", 0, 0.0237, 0.25], ["N", "4e", 0, 0.5516, 0.25], ["N", "8f", 0.2239, 0.3399, 0.3666], ["N", "8f", 0.2394, 0.0894, 0.0467]], "relaxed_in": "r²SCAN", "starting_structure": "a calculated one from the Materials Project"}, "values": {"host_band_gap_eV": 2.54, "p_type_limit_above_valence_band_eV": null, "n_type_limit_below_conduction_band_eV": -0.89, "growth_for_these_limits": "the best for each doping"}, "ground_state": {"method": "r²SCAN", "program": "our DFT code", "energy_above_hull_meV_per_atom": 0, "magnetic_order": "none"}, "notes_on_the_results": {"notes": ["p-type limit: not settled, since a calculation gave no energy for V on Sr (3+), which might pin first. The structures that did settle put it at 0.50 eV or more, counted from the valence-band top into the gap. With the Fermi level at that value, the N vacancy (3+) and interstitial V (5+) cost nothing. This is with chemical potentials, counted from the elements at 0 K, of −1.57 eV for Sr, −1.91 eV for V and −1.03 eV for N, in equilibrium with N₂ gas at 1000 K and 1 bar.", "In that growth, with the Fermi level at the valence-band top, the formation energies, in the order in which the donors would pin it, are −1.51 eV for the N vacancy (3+), −2.51 eV for interstitial V (5+), −1.47 eV for interstitial V (4+, spin 1/2), −0.51 eV for the N vacancy (2+, spin 1/2), 0.01 eV for V on N (6+, spin 1), 0.23 eV for V on N (5+, spin 1/2), 0.36 eV for V on N (7+, spin 1/2), 0.78 eV for Sr on N (5+), 0.74 eV for interstitial N (3+), 0.25 eV for the N vacancy (+), 1.07 eV for V on N (4+), 1.24 eV for Sr on N (4+, spin 1/2), 0.90 eV for interstitial N (2+, spin 1/2), 1.15 eV for interstitial Sr (2+), 1.79 eV for Sr on N (3+), 2.48 eV for V on N (3+, spin 3/2), 1.10 eV for interstitial N (+), 3.34 eV for Sr on N (2+, spin 1/2), 4.19 eV for V on N (2+, spin 2), 4.20 eV for N on Sr (2+, spin 1/2), 3.35 eV for interstitial Sr (+, spin 1/2), 7.01 eV for N on V (2+, spin 1), 4.39 eV for N on Sr (+), 5.36 eV for Sr on N (+) and 7.44 eV for N on V (+, spin 1/2). Where a defect costs more at a greater charge, by these energies it never takes that charge with the Fermi level in the gap. For V on N (8+) there is only a rough estimate from PBEsol, by which it would pin the Fermi level later. Around the N vacancy (3+), one N atom nearby moves 2.0 Å, to lie between two empty sites, and then has 2 V at 1.90 Å and 2 Sr at 2.60 Å.", "n-type limit: −0.89 eV, counted from the conduction-band bottom into the gap, and so inside the band. Only with the Fermi level there would the Sr vacancy (2−) cost nothing. This is in the growth that favours n-type doping most, with chemical potentials, counted from the elements at 0 K, of 0.00 eV for Sr, −0.34 eV for V and −2.60 eV for N, in equilibrium with elemental Sr and solid V₂N from the Materials Project.", "In that growth, with the Fermi level at the conduction-band bottom, the formation energies, in the order in which the acceptors would pin it, are 1.78 eV for the Sr vacancy (2−), 6.40 eV for the V vacancy (5−), 6.35 eV for the V vacancy (4−, spin 1/2), 5.62 eV for N on Sr (3−), 5.69 eV for interstitial N (3−), 5.49 eV for interstitial N (2−, spin 1/2), 5.69 eV for N on Sr (2−, spin 1/2), 3.01 eV for interstitial N (−), 7.83 eV for N on V (2−), 6.59 eV for N on Sr (−) and 8.48 eV for N on V (−, spin 1/2). Where a defect costs more at a greater charge, by these energies it never takes that charge with the Fermi level in the gap. For N on V (4−) and V on N (2−) there is only a rough estimate from PBEsol, by which each would pin the Fermi level later. Around the Sr vacancy (2−), its 6 nearest N (at first 2.64 to 3.07 Å away) move by up to 0.4 Å outwards, and its nearest V (at first 3.17 Å away) moves about 0.05 Å inwards.", "N on Sr (3+), N on V (4+) and N on V (3+) are left out, since each doesn't hold that charge here, and takes electrons from the valence band or from distant atoms. The N vacancy (3−), the N vacancy (−), the N vacancy (2−), N on Sr (5−), N on Sr (4−), N on V (6−), N on V (5−), Sr on N (−), V on N (4−), V on N (−) and V on N (3−) are left out, since each doesn't hold that charge here, and gives electrons to the conduction band or to distant atoms. Whether a defect holds a charge was tested only in PBEsol or r²SCAN, so a state that is left out might be held with the Fermi level between r²SCAN's band edge and HSE06's. The n-type limit lies beyond r²SCAN's own band edge, so such a state could pin the Fermi level sooner. One of the runs for each of N on V (2−) and Sr on N (−) gave no usable energy, so a cheaper form may have been missed. A hole or an electron in a wide orbital that is made of a band's own states is taken to move with that band's edge from r²SCAN to HSE06. The formation energies above include that change, which is 0.28 eV for interstitial Sr (+, spin 1/2) and 0.40 eV for N on Sr (2+, spin 1/2). Far inside a band, a charge state that wasn't calculated can form first. So may one that the defect doesn't hold at the band's edge. Such a limit can therefore be too hopeful, by up to about 1 eV."]}, "run_times": {"this_property": ["Our DFT code, r²SCAN single point (24 atoms, 30 k-points): 16 s on 4 vCPUs (AMD EPYC).", "Our DFT code, HSE06 single point with band energies (24 atoms, 30 k-points, bands at 5 k-points): 4.6 min on 16 vCPUs (AMD EPYC).", "Our DFT code, r²SCAN single point with band energies (24 atoms, 75 k-points, bands at 4 k-points): 12 s on 16 vCPUs (AMD EPYC).", "Our DFT code, r²SCAN DFPT Γ-point phonons, permittivity and Born charges with their ground state (24 atoms, 48 k-points, further k-points of its own for the field's response): 99 s on 16 vCPUs (AMD EPYC).", "pydefect, finite-size charge corrections, 197 runs: 2 to 3 s each on 4 vCPUs, summing to 7.6 min.", "Its runs, timed or not, include those on the perfect crystal, and any on an element, but not those behind its hull of competing phases."]}}